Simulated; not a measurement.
{"formula": "WRu3", "space_group": "Pmmn", "property": "Raman spectrum", "method": {"name": "harmonic modes at Γ, from force constants by perturbation theory in r²SCAN", "program": "The DFT code, with our own scripts for the modes and their symmetries", "known_error": "In our tests on 8 metals, half of 23 measured Raman lines were met within 2.1%, but three were 13 to 15% off."}, "notes": ["The lines' areas aren't calculated.", "The k-points can move a metal's low modes far: in our tests a denser mesh raised one by half in one metal, and made a large imaginary one real in another.", "The values leave out spin–orbit coupling."], "caution": "Some of these results are doubtful; see the notes after them.", "values": {"lines_allowed_by_symmetry": 12, "strongest_line_cm-1": null, "strongest_line_percent_of_area": null, "strongest_line_efficiency_1e-9_per_cm_per_sr": null, "total_efficiency_1e-9_per_cm_per_sr": null, "lines": [{"frequency_cm-1": 107, "symmetry": "B2g", "kinetic_energy_and_motion": "W 93%"}, {"frequency_cm-1": 111, "symmetry": "B3g", "kinetic_energy_and_motion": "W 68%, Ru 32%"}, {"frequency_cm-1": 129, "symmetry": "Ag", "kinetic_energy_and_motion": "W 96%"}, {"frequency_cm-1": 155, "symmetry": "B3g", "kinetic_energy_and_motion": "Ru 86%"}, {"frequency_cm-1": 162, "symmetry": "B2g", "kinetic_energy_and_motion": "Ru 94%"}, {"frequency_cm-1": 171, "symmetry": "B1g", "kinetic_energy_and_motion": "Ru 100%"}, {"frequency_cm-1": 175, "symmetry": "Ag", "kinetic_energy_and_motion": "Ru 97%"}, {"frequency_cm-1": 182, "symmetry": "B3g", "kinetic_energy_and_motion": "Ru 82%, W 18%"}, {"frequency_cm-1": 196, "symmetry": "B3g", "kinetic_energy_and_motion": "Ru 100%"}, {"frequency_cm-1": 202, "symmetry": "Ag", "kinetic_energy_and_motion": "Ru 99%"}, {"frequency_cm-1": 220, "symmetry": "B2g", "kinetic_energy_and_motion": "Ru 98%"}, {"frequency_cm-1": 235, "symmetry": "Ag", "kinetic_energy_and_motion": "Ru 100%"}], "optical_modes_by_where_symmetry_allows_them": {"Raman": "4Ag + B1g + 3B2g + 4B3g", "infrared": "3B1u + 3B2u + 2B3u", "neither Raman nor infrared": "Au"}}, "structure": {"origin_choice": 2, "cell": {"a": 4.334, "b": 5.476, "c": 4.739}, "sites": [["W", "2a", 0.25, 0.25, 0.1626], ["Ru", "2b", 0.25, 0.75, 0.1683], ["Ru", "4e", 0.25, 0.0001, 0.6669]], "relaxed_in": "r²SCAN", "starting_structure": "a calculated one from the Alexandria database"}, "ground_state": {"method": "r²SCAN", "program": "dft", "energy_above_hull_meV_per_atom": 16, "magnetic_order": "none"}, "notes_on_the_results": {"notes": ["In r²SCAN the crystal has no gap, so any laser would be in resonance.", "A separate calculation of its harmonic spectrum, by frozen waves, found no imaginary mode at its own wavevectors.", "The remaining notes are on the crystal's structure and ground state.", "The crystal lies 16 meV per atom above another structure of this formula, one from the Materials Project in space group P6_3/mmc."]}, "run_times": {"this_property": ["r²SCAN DFPT Γ-point phonons with their ground state (8 atoms, 784 k-points): 8.0 min on 16 vCPUs (Intel Xeon)."]}}